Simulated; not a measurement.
{"formula": "Cs2Tl2HgSe4", "space_group": "P-1", "property": "relaxed structure and formation energy", "method": {"name": "r²SCAN+rVV10", "program": "our DFT code"}, "notes": ["DFT took every step of the relaxation. No distortion of lower symmetry was looked for, except any that an order of spins or orbitals brings, so the crystal may be unstable against one.", "The values with spin–orbit coupling rest on a further run, with no atom moved. All the others leave it out. In our tests on six compounds, our DFT code and VASP differed by 0.01 eV per atom on average in the coupling's effect on the formation energy.", "The hull is built from a list of measured and predicted phases of these elements, in the same method. Most of those were relaxed by a learned potential and then loosely by DFT, which in a few left the potential's cell as it was.", "Without spin–orbit coupling, which lowers free atoms of Tl, Pb, Bi and Po, the cohesive energy is too high.", "A label such as Se1 counts that element's sites, in the structure's order.", "Our list of phases has no other structure of this formula, so none was compared.", "The gap in r²SCAN+rVV10 is typically 20 to 30% too narrow, by our tests."], "caution": "Some of these results are doubtful; see the notes after them.", "structure": {"cell": {"a": 6.094, "b": 7.01, "c": 8.065, "alpha": 73.7, "beta": 89.18, "gamma": 71.3}, "sites": [["Cs", "2i", 0.1902, 0.2068, 0.4068], ["Tl", "2i", 0.3113, 0.3585, 0.8856], ["Hg", "1a", 0, 0, 0], ["Se", "2i", 0.3007, 0.8297, 0.8351], ["Se", "2i", 0.3695, 0.6441, 0.3903]], "relaxed_in": "r²SCAN+rVV10", "before_relaxation": {"source": "a calculated one from the Alexandria database", "space_group": "P-1", "cell": {"a": 6.374, "b": 7.176, "c": 8.479, "alpha": 70.82, "beta": 89.48, "gamma": 72.42}, "sites": [["Cs", "2i", 0.1973, 0.2162, 0.3873], ["Tl", "2i", 0.3608, 0.3411, 0.8644], ["Hg", "1a", 0, 0, 0], ["Se", "2i", 0.2794, 0.8474, 0.8343], ["Se", "2i", 0.3495, 0.6471, 0.4133]]}}, "values": {"formation_energy_eV_per_atom": -0.735, "energy_above_hull_meV_per_atom": 45, "cohesive_energy_eV_per_atom": 2.71, "band_gap_eV": 1.38, "gap_is_direct": false, "least_direct_gap_eV": 1.4, "density_g_per_cm3": 6.34, "volume_Å3_per_atom": 34.68, "magnetic_order": "none", "formation_energy_with_spin_orbit_eV_per_atom": -0.718, "band_gap_with_spin_orbit_eV": 1.34, "least_direct_gap_with_spin_orbit_eV": 1.35, "dimensions_of_bonding": 3, "is_polar": false, "nearest_neighbours_Å": {"Se–Se": 2.4, "Hg–Se": 2.44, "Tl–Se": 2.93, "Cs–Se": 3.54}, "neighbours": {"Cs": "7 Se at 3.54 to 3.78 Å and 1 Tl at 3.79 Å", "Tl": "3 Se (1 at 2.93, 1 at 2.98 and 1 at 3.19 Å), 1 Hg at 3.53 Å and 1 Cs at 3.79 Å [TlSe₃, with angles of 86, 93 and 94°]", "Hg": "2 Se at 2.44 Å (180° apart) and 2 Tl at 3.53 Å [2 more Se at 3.66 Å]", "Se1": "1 Hg at 2.44 Å, 2 Tl at 2.98 and 3.19 Å and 3 Cs (1 at 3.62, 1 at 3.63 and 1 at 3.71 Å)", "Se2": "1 Se at 2.40 Å, 1 Tl at 2.93 Å (Se–Se–Tl 97°) and 4 Cs at 3.54 to 3.78 Å"}, "shortest_distances_of_other_pairs_Å": {"Cs–Cs": 3.95}, "lowest_mixture_of_other_formulas": [{"formula": "CsTlSe2", "space_group": "C2/c", "share_of_atoms": 0.37, "formation_energy_eV_per_atom": -0.842, "structure_is_from": "OQMD"}, {"formula": "Cs2Hg3Se4", "space_group": "Ibam", "share_of_atoms": 0.333, "formation_energy_eV_per_atom": -0.754, "structure_is_from": "the Materials Project"}, {"formula": "Tl2Se", "space_group": "P3", "share_of_atoms": 0.167, "formation_energy_eV_per_atom": -0.424, "structure_is_by_analogy": true}, {"formula": "Cs3TlSe3", "space_group": "P2_1/c", "share_of_atoms": 0.13, "formation_energy_eV_per_atom": -1.125, "structure_is_by_analogy": true}], "energy_above_that_mixture_meV_per_atom": 45, "lower_form_from_a_second_start": {"space_group": "P-1", "cell": {"a": 6.383, "b": 7.246, "c": 8.327, "alpha": 56.29, "beta": 86.08, "gamma": 72.7}, "sites": [["Cs", "2i", 0.21, 0.2613, 0.3658], ["Tl", "2i", 0.379, 0.2976, 0.8902], ["Hg", "1a", 0, 0, 0], ["Se", "2i", 0.2283, 0.7849, 0.8676], ["Se", "2i", 0.341, 0.6731, 0.4305]]}}, "notes_on_the_results": {"notes": ["Through its 3 Se, Tl shares an edge with 1 Tl. That count leaves out Cs and Hg.", "Started from a learned potential's guess instead, DFT relaxes the crystal into another form, with space group P-1 and 33.73 Å³ per atom, which is 13 meV per atom lower, and which the energy above the hull doesn't count.", "Neighbours in that form: Cs has 8 Se at 3.63 to 3.97 Å and 2 Tl at 3.91 and 3.92 Å. Tl has 4 Se at 3.03 to 3.27 Å, 2 Hg at 3.46 and 3.80 Å, 1 Tl at 3.46 Å and 2 Cs at 3.91 and 3.92 Å. Hg has 2 Se at 2.47 Å (180° apart) and 2 Tl at 3.46 Å [2 more Se at 3.43 Å]. Se1 has 1 Hg at 2.47 Å, 2 Tl at 3.03 and 3.27 Å and 4 Cs at 3.63 to 3.97 Å. Se2 has 1 Se at 2.41 Å, 2 Tl at 3.05 and 3.21 Å and 4 Cs at 3.64 to 3.82 Å.", "The other values and the later notes are of the crystal, and not of that form.", "The formation energy is relative to bcc Cs, hcp Tl, solid Hg and trigonal Se.", "No moments survive from a start with parallel spins.", "The band gap is indirect, from the zone-boundary point k = (0, 0.5, 0.5) to a point near k = (0.1, 0.58, 0.4). At their nearest, the two edges' k-points lie 0.14 Å⁻¹ apart. The least direct gap lies at the zone-boundary point k = (0, 0.5, 0.5). Here k is in the reciprocal axes of the conventional cell."], "on_the_method": {"known_error": "On compounds with a large volume per atom in our tests, it missed measured formation enthalpies by 0.06 eV per atom and volumes by 1.7% on average. Its competing phases and elements may have used any of our builds. Put on one zero, their energies agreed within 0.13 meV per atom in nine of ten, but about one magnetic run in fifty ended in another state."}}, "run_times": {"relaxation_and_ground_state": ["The learned potential PET-MAD, first guess at the structure, which DFT may not use (9 atoms): 11 s on 4 vCPUs (Intel Xeon).", "Our DFT code, r²SCAN+rVV10 single point, 4 runs (9 atoms): from 9 s (36 k-points, spin-polarised) to 16 s (150 k-points) on 16 vCPUs (Intel Xeon), summing to 46 s.", "Our DFT code, r²SCAN+rVV10 single point (9 atoms, 24 k-points): 8 s on 4 vCPUs (Intel Xeon).", "Our DFT code, r²SCAN+rVV10 relaxation, 4 runs (9 atoms): from 6 s (24 k-points, 2 steps) to 23 s (36 k-points, 9 steps) on 16 vCPUs (Intel Xeon), summing to 56 s.", "Our DFT code, r²SCAN+rVV10 single point with band energies (9 atoms, 36 k-points, bands at 102 k-points): 33 s on 16 vCPUs (Intel Xeon).", "Our DFT code, r²SCAN+rVV10 single point with band energies, 3 runs (9 atoms, 36 k-points): from 22 s (bands at 8 k-points) to 34 s (bands at 15 k-points) on 4 vCPUs (Intel Xeon), summing to 79 s.", "Our DFT code, r²SCAN+rVV10+SOC single point with band energies (9 atoms, 24 k-points, bands at 13 k-points): 16 s on 16 vCPUs (Intel Xeon).", "Together these used 47 vCPU-minutes."]}}